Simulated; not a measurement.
{"formula": "LaDy3S6", "space_group": "P2_1/m", "property": "lattice thermal conductivity", "of": {"temperature_K": 300}, "method": {"name": "the phonons' Boltzmann equation with three-phonon, four-phonon and isotope scattering, and wave-like tunnelling between branches, on forces from r²SCAN", "program": "Our DFT code, phono3py 4.13 and FourPhonon 1.3, with our own scripts for the force constants", "known_error": "In our test of r²SCAN near 300 K on 44 crystals that are bonded in three dimensions, it lay typically 13% above single crystals' measured values and 50% above polycrystals', and one in ten was off by a factor of 2."}, "notes": ["The crystal is taken as perfectly ordered, and any mixing of its elements on one kind of site, as in a solid solution, would usually lower the conductivity, and greatly if their masses differ widely.", "The conductivity is a mean over directions, for the perfect lattice as it is at 0 K, whether or not that survives to this temperature.", "The force constants were fitted to the forces in 70 randomly displaced supercells, with Born charges found by perturbation theory in our DFT code with r²SCAN.", "The strongest bonds set the cubic forces' share, which says little of a loosely held atom.", "The carriers' medians are weighted by the heat that each mode carries, and that of the free path needn't be the product of the other two. These medians follow whichever modes still carry the heat, so more scattering can raise them.", "Branches are counted from the lowest at each wavevector.", "The phonons' mesh has 325 wavevectors, and a listed mode's share of the heat is that of all its equivalent wavevectors together. The modes nearest Γ also stand for the longer waves that the mesh misses, so their shares, and those of the lowest frequencies, depend on the mesh.", "Tunnelling between branches is in the conductivity, and is left out of the shares of the heat and of the medians. Tunnelling isn't calculated again for any figure in grains, with one isotope or without four-phonon scattering.", "The grains' walls are taken to scatter every phonon.", "The 4f levels of Dy, which scatter phonons and hold heat in a real crystal, are left out.", "Wavevectors q are in the reciprocal axes of the conventional cell.", "Our tests of these vibrations against measurement had no crystal with a partly filled 4f shell in the core.", "The remaining notes are on the crystal's structure and ground state.", "Dy is calculated as trivalent, with its 4f electrons held in the core, so their moment and levels are left out. Its PAW file is pslibrary's, regenerated with an added f projector that was set by agreement with VASP.", "The gap in r²SCAN is typically 20 to 30% too narrow, by our tests."], "values": {"conductivity_W_per_m_K": 3.4, "conductivity_by_axis_W_per_m_K": {"a": 2.5, "b": 4.2, "c": 3.3}, "principal_conductivities_W_per_m_K": [2.5, 3.4, 4.2], "isotopically_pure_conductivity_W_per_m_K": 3.4, "conductivity_in_100_nm_grains_W_per_m_K": 2.2, "lattice_thermal_diffusivity_mm2_per_s": 2.1, "isochoric_heat_capacity_MJ_per_m3_K": 1.6, "heat_carriers": {"median_free_path_nm": 39, "median_speed_km_per_s": 2.2, "median_lifetime_ps": 19, "percent_of_heat_capacity_that_carries_half_the_heat": 0.86}, "frequency_below_which_heat_is_carried_cm-1": {"50%": 43, "90%": 101}, "percent_of_heat_by_frequency_cm-1": {"0 to 20": 10, "20 to 40": 36, "40 to 60": 22, "60 to 80": 12, "80 to 100": 9, "100 to 120": 5, "120 to 140": 2, "over 140": 3}, "percent_of_heat_by_branch": {"1": 18, "2": 21, "3": 23, "4": 4, "5": 3, "6": 3, "7 to 60": 29}, "modes_that_carry_the_most_heat": [{"branch": 3, "at": "q = (0, 0, 1/5)", "equivalent_wavevectors": 2, "frequency_cm-1": 30, "speed_km_per_s": 4.9, "lifetime_ps": 66, "percent_of_heat": 4.5}, {"branch": 3, "at": "q = (0, 1/13, 0)", "equivalent_wavevectors": 2, "frequency_cm-1": 31, "speed_km_per_s": 4.6, "lifetime_ps": 50, "percent_of_heat": 3.4}, {"branch": 3, "at": "q = (1/5, 0, 0)", "equivalent_wavevectors": 2, "frequency_cm-1": 30, "speed_km_per_s": 4.5, "lifetime_ps": 47, "percent_of_heat": 2.9}, {"branch": 3, "at": "q = (0, 1/13, 1/5)", "equivalent_wavevectors": 4, "frequency_cm-1": 42, "speed_km_per_s": 4.4, "lifetime_ps": 26, "percent_of_heat": 2.6}, {"branch": 1, "at": "q = (0, 0, 1/5)", "equivalent_wavevectors": 2, "frequency_cm-1": 15, "speed_km_per_s": 2.5, "lifetime_ps": 110, "percent_of_heat": 2.1}, {"branch": 3, "at": "q = (1/5, 1/13, −1/5)", "equivalent_wavevectors": 4, "frequency_cm-1": 44, "speed_km_per_s": 4.2, "lifetime_ps": 21, "percent_of_heat": 2.0}, {"branch": 3, "at": "q = (1/5, 1/13, 0)", "equivalent_wavevectors": 4, "frequency_cm-1": 39, "speed_km_per_s": 4.1, "lifetime_ps": 23, "percent_of_heat": 2.0}, {"branch": 3, "at": "q = (1/5, 0, −1/5)", "equivalent_wavevectors": 2, "frequency_cm-1": 35, "speed_km_per_s": 4.6, "lifetime_ps": 26, "percent_of_heat": 1.7}], "heat_capacity_weighted_anharmonic_linewidth_percent_of_frequency": 1.7, "cubic_forces_at_classical_thermal_displacements_percent_of_harmonic": 17, "four_phonon_percent_of_heat_carrying_phonons_scattering": 4, "tunnelling_percent_of_conductivity": 6}, "structure": {"cell": {"a": 11.102, "b": 4.013, "c": 11.377, "beta": 108.77}, "sites": [["La", "2e", 0.0509, 0.25, 0.195], ["Dy", "2e", 0.1614, 0.25, 0.5877], ["Dy", "2e", 0.4446, 0.25, 0.333], ["Dy", "2e", 0.6791, 0.25, 0.0016], ["S", "2e", 0.1202, 0.25, 0.963], ["S", "2e", 0.3935, 0.25, 0.5567], ["S", "2e", 0.478, 0.25, 0.1108], ["S", "2e", 0.7308, 0.25, 0.7707], ["S", "2e", 0.8026, 0.25, 0.2514], ["S", "2e", 0.9177, 0.25, 0.5923]], "relaxed_in": "r²SCAN", "starting_structure": "a calculated one from the Alexandria database"}, "ground_state": {"method": "r²SCAN", "program": "our DFT code", "energy_above_hull_meV_per_atom": 0, "magnetic_order_without_4f_moments": "none"}, "notes_on_the_results": {"notes": ["The direction of the lowest principal value lies along a.", "The conductivity would be 4% higher without four-phonon scattering, and 1% lower in the relaxation-time approximation.", "Our own correction for the longest sound waves, which phono3py's mesh samples poorly, gives 14% of the conductivity.", "A separate calculation of its harmonic spectrum, by frozen waves, found no imaginary mode at its own wavevectors."]}, "run_times": {"this_property": ["Drawing of randomly displaced supercells: 2 s on 4 vCPUs (AMD EPYC).", "Our DFT code, r²SCAN single point, 74 runs: from 11 s (60 atoms, 4 k-points) to 1.8 min (100 atoms, 2×2×2 k-mesh) on 16 vCPUs, summing to 48 min.", "Our DFT code, r²SCAN DFPT permittivity and Born charges with their ground state (20 atoms, 48 k-points, 336-point k-mesh for the field's response in a reduced basis): 7.3 min on 16 vCPUs (AMD EPYC).", "phono3py and FourPhonon, phonon Boltzmann transport with three-phonon scattering and randomly sampled four-phonon processes, after a fit of force constants to given forces (20 atoms, 325 three-phonon q-points): 6.4 min on 16 vCPUs (Intel Xeon).", "Together these used 16 vCPU-hours."]}}